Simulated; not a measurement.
{"series": "Ge in Si", "what_changes": "the dopant's concentration, and with it the shape of its ordered array", "about": "These values are gathered from the members' own records, and the series may have further members that aren't given here. A pair of members is compared in the methods that have both. The methods disagree on it if two put it in opposite orders, each by more than any stated margin, and it's otherwise too close to tell if one is within that margin. Signs are counted likewise. A percentage is null where the mean size is within the margin. Agreement between methods doesn't show that they're right.", "quantities": [{"quantity": "free electrons for each dopant, with holes negative", "methods_and_checks": ["Plane-wave PAW calculations in VASP 6.6.1 (our patched build) of ordered supercells with the undoped lattice, on r²SCAN's structures (with rVV10 in a layered host), with no spin–orbit coupling. Our own script unfolds their bands onto the host's."], "members": [{"member": "0.463% of the Si sites (2.3×10²⁰ cm⁻³)", "note": "Its relaxation hadn't settled.", "r²SCAN": 0.0, "TASK": 0.0, "LAK": 0.0}, {"member": "0.781% of the Si sites (3.9×10²⁰ cm⁻³)", "r²SCAN": 0.0, "TASK": 0.0, "LAK": 0.0}, {"member": "1.56% of the Si sites (7.7×10²⁰ cm⁻³)", "HSE06": 0.0, "r²SCAN": 0.0, "TASK": 0.0, "LAK": 0.0}, {"member": "1.85% of the Si sites (9.2×10²⁰ cm⁻³)", "HSE06": 0.0, "r²SCAN": 0.0, "TASK": 0.0, "LAK": 0.0}, {"member": "3.12% of the Si sites (1.5×10²¹ cm⁻³)", "HSE06": 0.0, "r²SCAN": 0.0, "TASK": 0.0, "LAK": 0.0}], "agreement": {"margin": 0.15, "all methods": {"on_each_member's_sign": {"agree": 0, "disagree": 0, "too_close_to_tell": 5}, "on_each_pair's_order": {"agree": 0, "disagree": 0, "too_close_to_tell": 10}}, "TASK against r²SCAN": {"on_each_member's_sign": {"agree": 0, "disagree": 0, "too_close_to_tell": 5}, "on_each_pair's_order": {"agree": 0, "disagree": 0, "too_close_to_tell": 10}, "mean_difference": 0.0, "mean_absolute_difference_as_percent_of_the_mean_size": null, "mean_absolute_difference_in_changes_between_members_as_percent_of_their_mean_size": null}, "LAK against r²SCAN": {"on_each_member's_sign": {"agree": 0, "disagree": 0, "too_close_to_tell": 5}, "on_each_pair's_order": {"agree": 0, "disagree": 0, "too_close_to_tell": 10}, "mean_difference": 0.0, "mean_absolute_difference_as_percent_of_the_mean_size": null, "mean_absolute_difference_in_changes_between_members_as_percent_of_their_mean_size": null}, "HSE06 against r²SCAN": {"on_each_member's_sign": {"agree": 0, "disagree": 0, "too_close_to_tell": 3}, "on_each_pair's_order": {"agree": 0, "disagree": 0, "too_close_to_tell": 3}, "mean_difference": 0.0, "mean_absolute_difference_as_percent_of_the_mean_size": null, "mean_absolute_difference_in_changes_between_members_as_percent_of_their_mean_size": null}}}, {"quantity": "the gap between the cell's own filled and empty bands, at the undoped lattice, in eV", "methods_and_checks": ["Plane-wave PAW calculations in VASP 6.6.1 (our patched build) of ordered supercells with the undoped lattice, on r²SCAN's structures (with rVV10 in a layered host), with no spin–orbit coupling. Our own script unfolds their bands onto the host's. It's over the k-points that were run, and counts the dopant's own bands. It's negative where they overlap, and isn't given where the carriers are clearly free or a band is partly filled."], "members": [{"member": "0.463% of the Si sites (2.3×10²⁰ cm⁻³)", "note": "Its relaxation hadn't settled.", "r²SCAN": 0.775, "TASK": 1.02, "LAK": 1.132}, {"member": "0.781% of the Si sites (3.9×10²⁰ cm⁻³)", "r²SCAN": 0.776, "TASK": 1.021, "LAK": 1.132}, {"member": "1.56% of the Si sites (7.7×10²⁰ cm⁻³)", "HSE06": 1.135, "r²SCAN": 0.773, "TASK": 1.019, "LAK": 1.13}, {"member": "1.85% of the Si sites (9.2×10²⁰ cm⁻³)", "HSE06": 1.141, "r²SCAN": 0.773, "TASK": 1.018, "LAK": 1.127}, {"member": "3.12% of the Si sites (1.5×10²¹ cm⁻³)", "HSE06": 1.13, "r²SCAN": 0.769, "TASK": 1.015, "LAK": 1.124}], "agreement": {"margin": 0.01, "all methods": {"on_each_member's_sign": {"agree": 5, "disagree": 0}, "on_each_pair's_order": {"agree": 0, "disagree": 0, "too_close_to_tell": 10}}, "TASK against r²SCAN": {"on_each_member's_sign": {"agree": 5, "disagree": 0}, "on_each_pair's_order": {"agree": 0, "disagree": 0, "too_close_to_tell": 10}, "mean_difference": 0.245, "mean_absolute_difference_as_percent_of_the_mean_size": 31.7, "mean_absolute_difference_in_changes_between_members_as_percent_of_their_mean_size": null}, "LAK against r²SCAN": {"on_each_member's_sign": {"agree": 5, "disagree": 0}, "on_each_pair's_order": {"agree": 0, "disagree": 0, "too_close_to_tell": 10}, "mean_difference": 0.356, "mean_absolute_difference_as_percent_of_the_mean_size": 46.0, "mean_absolute_difference_in_changes_between_members_as_percent_of_their_mean_size": null}, "HSE06 against r²SCAN": {"on_each_member's_sign": {"agree": 3, "disagree": 0}, "on_each_pair's_order": {"agree": 0, "disagree": 0, "too_close_to_tell": 3}, "mean_difference": 0.364, "mean_absolute_difference_as_percent_of_the_mean_size": 47.1, "mean_absolute_difference_in_changes_between_members_as_percent_of_their_mean_size": null}}}, {"quantity": "the change in the gap between the host's band edges, at the undoped lattice, in eV", "methods_and_checks": ["Plane-wave PAW calculations in VASP 6.6.1 (our patched build) of ordered supercells with the undoped lattice, on r²SCAN's structures (with rVV10 in a layered host), with no spin–orbit coupling. Our own script unfolds their bands onto the host's. None of these functionals has the carriers' dynamical screening, which narrows a real doped crystal's gap, and only the hybrid has part of their exchange. The gap's narrowing by carriers missed our check: for Si in β-Ga₂O₃ and Zn in GaAs, HSE06 gave only about 12% of that inferred from measurements, and the meta-GGAs about 5%. For 11 isovalent dopants in tetrahedral hosts and In₂O₃, HSE06's change of gap, with the lattice free, always had the measured sign, and a median error of 0.02 eV, or 18% (15 to 34% in the meta-GGAs). It missed our check on the differences between one host's dopants. The array's shape matters. For 147 dopants in two shapes of cell, scaled to one concentration, r²SCAN's change of gap differed by a median of 0.012 eV (28% of it), and for one in ten by over 0.04 eV, or more than its own size. The edges are the host's own, at Γ and at 0.83 of the way from Γ to X, and each is the mean of any states that the dopant splits, at one k-point of the cell. Its own states, a split-off one or another valley may lie further into the gap."], "members": [{"member": "0.463% of the Si sites (2.3×10²⁰ cm⁻³)", "note": "Its relaxation hadn't settled.", "r²SCAN": -0.001, "TASK": -0.001, "LAK": -0.002}, {"member": "0.781% of the Si sites (3.9×10²⁰ cm⁻³)", "r²SCAN": -0.003, "TASK": -0.003, "LAK": -0.003}, {"member": "1.56% of the Si sites (7.7×10²⁰ cm⁻³)", "HSE06": -0.007, "r²SCAN": -0.005, "TASK": -0.006, "LAK": -0.007}, {"member": "1.85% of the Si sites (9.2×10²⁰ cm⁻³)", "HSE06": -0.008, "r²SCAN": -0.006, "TASK": -0.006, "LAK": -0.008}, {"member": "3.12% of the Si sites (1.5×10²¹ cm⁻³)", "HSE06": -0.013, "r²SCAN": -0.01, "TASK": -0.009, "LAK": -0.012}], "agreement": {"margin": 0.01, "all methods": {"on_each_member's_sign": {"agree": 0, "disagree": 0, "too_close_to_tell": 5}, "on_each_pair's_order": {"agree": 0, "disagree": 0, "too_close_to_tell": 10}}, "TASK against r²SCAN": {"on_each_member's_sign": {"agree": 0, "disagree": 0, "too_close_to_tell": 5}, "on_each_pair's_order": {"agree": 0, "disagree": 0, "too_close_to_tell": 10}, "mean_difference": 0.0, "mean_absolute_difference_as_percent_of_the_mean_size": null, "mean_absolute_difference_in_changes_between_members_as_percent_of_their_mean_size": null}, "LAK against r²SCAN": {"on_each_member's_sign": {"agree": 0, "disagree": 0, "too_close_to_tell": 5}, "on_each_pair's_order": {"agree": 0, "disagree": 0, "too_close_to_tell": 10}, "mean_difference": -0.0014, "mean_absolute_difference_as_percent_of_the_mean_size": null, "mean_absolute_difference_in_changes_between_members_as_percent_of_their_mean_size": null}, "HSE06 against r²SCAN": {"on_each_member's_sign": {"agree": 0, "disagree": 0, "too_close_to_tell": 3}, "on_each_pair's_order": {"agree": 0, "disagree": 0, "too_close_to_tell": 3}, "mean_difference": -0.00233, "mean_absolute_difference_as_percent_of_the_mean_size": null, "mean_absolute_difference_in_changes_between_members_as_percent_of_their_mean_size": null}}}, {"quantity": "the change in the gap once the lattice is free, in eV", "methods_and_checks": ["Plane-wave PAW calculations in VASP 6.6.1 (our patched build) of ordered supercells with the undoped lattice, on r²SCAN's structures (with rVV10 in a layered host), with no spin–orbit coupling. Our own script unfolds their bands onto the host's. None of these functionals has the carriers' dynamical screening, which narrows a real doped crystal's gap, and only the hybrid has part of their exchange. The gap's narrowing by carriers missed our check: for Si in β-Ga₂O₃ and Zn in GaAs, HSE06 gave only about 12% of that inferred from measurements, and the meta-GGAs about 5%. For 11 isovalent dopants in tetrahedral hosts and In₂O₃, HSE06's change of gap, with the lattice free, always had the measured sign, and a median error of 0.02 eV, or 18% (15 to 34% in the meta-GGAs). It missed our check on the differences between one host's dopants. The array's shape matters. For 147 dopants in two shapes of cell, scaled to one concentration, r²SCAN's change of gap differed by a median of 0.012 eV (28% of it), and for one in ten by over 0.04 eV, or more than its own size. The edges are the host's own, at Γ and at 0.83 of the way from Γ to X, and each is the mean of any states that the dopant splits, at one k-point of the cell. Its own states, a split-off one or another valley may lie further into the gap. To that is added the undoped host's change of gap, in r²SCAN, under the strain that would free the doped cell."], "members": [{"member": "0.463% of the Si sites (2.3×10²⁰ cm⁻³)", "note": "Its relaxation hadn't settled.", "r²SCAN": -0.001, "TASK": 0.0, "LAK": -0.001}, {"member": "0.781% of the Si sites (3.9×10²⁰ cm⁻³)", "r²SCAN": -0.001, "TASK": -0.001, "LAK": -0.002}, {"member": "1.56% of the Si sites (7.7×10²⁰ cm⁻³)", "HSE06": -0.004, "r²SCAN": -0.002, "TASK": -0.003, "LAK": -0.004}, {"member": "1.85% of the Si sites (9.2×10²⁰ cm⁻³)", "HSE06": -0.004, "r²SCAN": -0.003, "TASK": -0.002, "LAK": -0.005}, {"member": "3.12% of the Si sites (1.5×10²¹ cm⁻³)", "HSE06": -0.006, "r²SCAN": -0.004, "TASK": -0.003, "LAK": -0.006}], "agreement": {"margin": 0.01, "all methods": {"on_each_member's_sign": {"agree": 0, "disagree": 0, "too_close_to_tell": 5}, "on_each_pair's_order": {"agree": 0, "disagree": 0, "too_close_to_tell": 10}}, "TASK against r²SCAN": {"on_each_member's_sign": {"agree": 0, "disagree": 0, "too_close_to_tell": 5}, "on_each_pair's_order": {"agree": 0, "disagree": 0, "too_close_to_tell": 10}, "mean_difference": 0.0004, "mean_absolute_difference_as_percent_of_the_mean_size": null, "mean_absolute_difference_in_changes_between_members_as_percent_of_their_mean_size": null}, "LAK against r²SCAN": {"on_each_member's_sign": {"agree": 0, "disagree": 0, "too_close_to_tell": 5}, "on_each_pair's_order": {"agree": 0, "disagree": 0, "too_close_to_tell": 10}, "mean_difference": -0.0014, "mean_absolute_difference_as_percent_of_the_mean_size": null, "mean_absolute_difference_in_changes_between_members_as_percent_of_their_mean_size": null}, "HSE06 against r²SCAN": {"on_each_member's_sign": {"agree": 0, "disagree": 0, "too_close_to_tell": 3}, "on_each_pair's_order": {"agree": 0, "disagree": 0, "too_close_to_tell": 3}, "mean_difference": -0.00167, "mean_absolute_difference_as_percent_of_the_mean_size": null, "mean_absolute_difference_in_changes_between_members_as_percent_of_their_mean_size": null}}}, {"quantity": "the lattice's mean linear strain over the dopants' density, in Å³", "methods_and_checks": ["r²SCAN in VASP 6.6.1 (our patched build): the stress of an ordered supercell, relaxed at the undoped lattice, over the host's stiffness. Against measured lattices, for 17 dopants in Si, Ge, diamond, GaAs, GaSb and two oxides, the median error in the strain over the dopants' density was 0.25 Å³, or 9%, with every sign right, which passed our check. In those oxides, Nb's in SrTiO₃ was 1% too large, and Sn's in In₂O₃ 37% too small. It has no layered host."], "members": [{"member": "0.463% of the Si sites (2.3×10²⁰ cm⁻³)", "note": "Its relaxation hadn't settled.", "r²SCAN": 0.76}, {"member": "0.781% of the Si sites (3.9×10²⁰ cm⁻³)", "r²SCAN": 0.77}, {"member": "1.56% of the Si sites (7.7×10²⁰ cm⁻³)", "r²SCAN": 0.76}, {"member": "1.85% of the Si sites (9.2×10²⁰ cm⁻³)", "r²SCAN": 0.76}, {"member": "3.12% of the Si sites (1.5×10²¹ cm⁻³)", "r²SCAN": 0.76}]}]}